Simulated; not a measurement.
{"reaction": "Zr(NHtBu)(OMe)3 → Zr(NH2)(OMe)3 + Me2C=CH2", "what": "Loss of an alkene from NHtBu in (tert-butylamido)trimethoxozirconium, in the gas", "ligands": {"NHtBu": "tert-butylamido", "OMe": "methoxo", "NH2": "amido"}, "about": "Each species is calculated as one uncharged molecule in vacuum, in its lowest form found, whatever its form in a real solid, liquid or vapour. Molecules are chosen to fill series, and some have never been made.", "series": ["Loss of an alkene from NHtBu in M(NHtBu)(OMe)3, in the gas", "Loss of an alkene from X in Zr(OMe)3X, in the gas", "Loss of an alkene from NHtBu in Zr(NHtBu)Z3, in the gas"], "method": {"program": "The DFT code, in Gaussian basis sets, with all electrons and scalar relativity (X2C).", "structures": "Shapes, conformers and spins were searched with the learned potential OrbMol-v2. The lowest few of each spin were then relaxed in PBE0-D3(BJ), which also gave the harmonic vibrations. That used x2c-TZVPPall on C and H, and the energies' basis on other atoms.", "energies": "Single points on those structures, each with a search for lower electronic states, in x2c-TZVPPall (quadruple zeta from K on) with added diffuse functions, and with no counterpoise correction. Open shells are unrestricted, and so is a singlet where that lowers it. Each species has the spin that is lowest in ωB97M-V, which is the main method. ωB97M(2) is a double hybrid.", "CCSD(T)": "On restricted Hartree–Fock orbitals, in x2c-TZVPPall, plus MP2's change on going to x2c-QZVPPall with added diffuse functions. Hf to Hg instead have cc-pwCVTZ-PP and cc-pwCVQZ-PP, with core potentials. The valence is correlated, with any shells just under it, and the rest is frozen. It isn't extrapolated to a complete basis.", "thermal_terms": "An ideal gas at 1 bar, of rigid rotors with PBE0-D3(BJ)'s unscaled harmonic vibrations. The entropy of modes under about 100 cm⁻¹ is damped by Grimme's formula. Only one conformer counts, so entropies and free energies of floppy molecules are rough. All the methods share these terms, and the spin–orbit shift.", "charges_and_bond_orders": "Intrinsic charges and spin populations come from the DFT code's own form of intrinsic atomic orbitals, and bond orders are Wiberg–Mayer indices in similar orbitals.", "spin_orbit_coupling": "Its shift is that of self-consistent two-component PBE0, in a triple-zeta basis with spin–orbit core potentials on heavy atoms. A light degenerate radical has its first-order lowering instead, and a free F, Cl or Br atom has its hydride's shift plus that lowering (an atom's from the DFT code's built-in PBE atom)."}, "check_against_measurements": "This kind of step is unchecked, as the check had no such case. On 16 measured enthalpies of reductive elimination (of H2, CH4, SiH4 or a halogen, mostly from groups 13 and 14), ωB97M-V is off by a mean of 11 kJ/mol (3.7%), and passes the marks that were set beforehand.", "check_of_the_search": "Of 139 random reactions that were searched again, with 2.5 times the effort and other random starts, 0 of 263 species and 2 of 32 saddles came out over 4 kJ/mol lower. The largest fall in a barrier was 41 kJ/mol (13%). The reaction enthalpies moved by a mean of 0.1 kJ/mol (0.04%). That leaves out 1 whose repeat hadn't ended.", "products_less_reactants": {"enthalpy_at_298_K_kJ_per_mol": {"ωB97M-V": 69.2, "PBE0-D3(BJ)": 76.3, "r²SCAN-D4": 69.8, "ωB97M(2)": 73.9, "CCSD(T)": 72.9}, "agreement": "The 5 values agree on its sign. They span 7 kJ/mol, or 10% of ωB97M-V's.", "its_parts_kJ_per_mol": {"ωB97M-V electronic energy": 79.6, "spin–orbit shift": 0.0, "PBE0-D3(BJ) zero-point energy": -13.1, "heating to 298 K": 2.7}, "PBE0-D3(BJ)_entropy_at_298_K_J_per_mol_K": 192, "ωB97M-V_Gibbs_energy_at_1_bar_kJ_per_mol": {"298 K": 12, "500 K": -29, "700 K": -70}, "D3(BJ)_dispersion's_part_of_PBE0's_value_kJ_per_mol": 19.8}, "barrier": {"path": "One step, in the reactant's spin, in which a hydrogen moves from the alkyl group's second carbon to the ligand's donor atom, whose bond to that group breaks. No other mechanism was searched, and one may be faster.", "search": "It's the lowest found in 48 tries with the learned potential OrbMol-v2, refined in PBE0-D3(BJ). Only the potential's own saddle, which lies close by, was followed downhill to both sides.", "check_against_measurements": "This kind of step is unchecked, as the check had no such case. A check on 9 measured activation energies (of β-hydride elimination from alkyls of B, Al and Ga, and of the decay of SiH4, Si2H6 and GeH4) missed its marks, as only 5 gave a saddle in PBE0. With ωB97M-V added for such saddles, 9 of the same cases give one, and ωB97M-V is off by a mean of 10 kJ/mol (6.3%), and most on Si2H6, whose saddle lies under its products. Its changes between like molecules are 83% off, and too few are clear for a verdict.", "from_the_separate_reactants_to_the_saddle_without_tunnelling": {"enthalpy_at_298_K_kJ_per_mol": {"ωB97M-V": 288.0, "PBE0-D3(BJ)": 279.8, "r²SCAN-D4": 274.6, "ωB97M(2)": 290.3, "CCSD(T)": 289.6}, "agreement": "The 5 values agree on its sign. They span 16 kJ/mol, or 5% of ωB97M-V's.", "its_parts_kJ_per_mol": {"ωB97M-V electronic energy": 303.3, "spin–orbit shift": 0.0, "PBE0-D3(BJ) zero-point energy": -14.7, "heating to 298 K": -0.6}, "PBE0-D3(BJ)_entropy_at_298_K_J_per_mol_K": 4, "ωB97M-V_Gibbs_energy_at_1_bar_kJ_per_mol": {"298 K": 287, "500 K": 286, "700 K": 285}, "D3(BJ)_dispersion's_part_of_PBE0's_value_kJ_per_mol": -2.1}, "saddle_in_PBE0-D3(BJ)": {"imaginary_wavenumber_cm⁻¹": 842, "breaking": [{"bond": "C–H", "length_Å": 1.754, "order": 0.26}, {"bond": "N–C", "length_Å": 1.575, "order": 0.83}], "forming": [{"bond": "N–H", "length_Å": 1.123, "order": 0.6}], "moving_hydrogen's_intrinsic_charge_e": 0.29, "centre's_intrinsic_charge_e": 1.58, "atoms_Å": "Zr 0.000 0.000 0.000; C 2.650 3.033 1.433; C 1.181 2.768 1.330; C 0.675 1.928 2.489; C 0.257 3.946 1.061; N 1.163 1.838 0.059; H 2.949 3.983 0.985; H 2.271 1.805 0.238; H 3.056 2.933 2.439; H 1.334 1.071 2.652; H 0.686 2.525 3.402; H -0.355 1.577 2.344; H 0.239 4.595 1.937; H 0.633 4.540 0.224; H -0.772 3.644 0.840; H 1.088 2.444 -0.755; C 1.506 -2.124 2.024; O 0.897 -1.237 1.144; H 2.238 -1.599 2.644; H 0.763 -2.587 2.680; H 2.024 -2.915 1.474; C 0.077 -1.177 -3.070; O 0.078 -0.570 -1.819; H 0.525 -2.173 -3.017; H 0.654 -0.578 -3.780; H -0.944 -1.274 -3.451; C -3.116 0.518 0.950; O -1.807 0.371 0.506; H -3.513 -0.436 1.310; H -3.161 1.240 1.771; H -3.758 0.876 0.140"}}, "rates": {"method": "Transition-state theory for this one path, with no tunnelling or recrossing. It's capped where the step or its reverse would outrun the collisions of hard spheres 5 Å across. It's the forward rate alone, in the high-pressure limit, so a small molecule at a reactor's pressure can be far slower, and a surface far faster. The rates aren't checked against measurements, and an error of 10 kJ/mol changes one 8-fold at 300 °C. The methods share their entropies, whose error can be tenfold too, and isn't in the spread.", "200 °C": {"log10_of_the_rate_per_s": {"ωB97M-V": -18.6, "PBE0-D3(BJ)": -17.7, "r²SCAN-D4": -17.1, "ωB97M(2)": -18.8, "CCSD(T)": -18.7}, "spread_across_methods_in_powers_of_ten": 1.7, "in_ωB97M-V": {"set_by": "the saddle", "ΔH_kJ_per_mol": 288, "log10_of_the_prefactor_of_exp(−ΔH/RT)_per_s": 13.2}}, "300 °C": {"log10_of_the_rate_per_s": {"ωB97M-V": -12.9, "PBE0-D3(BJ)": -12.2, "r²SCAN-D4": -11.7, "ωB97M(2)": -13.1, "CCSD(T)": -13.1}, "spread_across_methods_in_powers_of_ten": 1.4, "in_ωB97M-V": {"set_by": "the saddle", "ΔH_kJ_per_mol": 288, "log10_of_the_prefactor_of_exp(−ΔH/RT)_per_s": 13.3}}, "400 °C": {"log10_of_the_rate_per_s": {"ωB97M-V": -8.9, "PBE0-D3(BJ)": -8.3, "r²SCAN-D4": -7.9, "ωB97M(2)": -9.1, "CCSD(T)": -9.1}, "spread_across_methods_in_powers_of_ten": 1.2, "in_ωB97M-V": {"set_by": "the saddle", "ΔH_kJ_per_mol": 288, "log10_of_the_prefactor_of_exp(−ΔH/RT)_per_s": 13.4}}}, "species": [{"species": "Zr(NHtBu)(OMe)3", "name": "(tert-butylamido)trimethoxozirconium", "formula": "C7H19NO3Zr", "spin": "singlet", "starts_relaxed": {"by the learned potential": 40, "by DFT, until clearly higher": 1}, "in_PBE0-D3(BJ)": {"bonds_to_the_centre": [{"ligand": "NHtBu", "count": 1, "distances_Å": {"Zr–N": 2.05}, "bond_order": 0.96, "relaxed_force_constant_N_per_m": 281, "ligand's_intrinsic_charge_e": -0.37}, {"ligand": "OMe", "count": 3, "distances_Å": {"Zr–O": 1.931}, "bond_order": 0.93, "relaxed_force_constant_N_per_m": 363, "ligand's_intrinsic_charge_e": -0.41}], "angles_degrees": {"N–Zr–O": [105, 110], "O–Zr–O": [109, 112]}, "centre's_charge_e": {"intrinsic": 1.56, "Bader": 2.59}, "dipole_moment_D": 0.14, "highest_filled_level_eV": -6.26, "orbital_gap_eV": 5.94, "zero_point_energy_kJ_per_mol": 685.2, "entropy_at_298_K_J_per_mol_K": 609, "strongest_harmonic_infrared_bands_[cm⁻¹,km/mol]": [[530, 289], [1210, 1319], [1239, 313], [2996, 272], [3059, 125]], "atoms_Å": "Zr 0.000 0.000 0.000; C 2.647 2.972 1.374; C 1.148 2.736 1.194; C 0.583 2.090 2.455; C 0.444 4.071 0.951; N 0.912 1.834 0.078; H 2.849 3.644 2.212; H 3.073 3.420 0.473; H 3.158 2.025 1.555; H 1.076 1.134 2.654; H 0.735 2.731 3.325; H -0.492 1.915 2.353; H 0.604 4.764 1.780; H 0.823 4.541 0.040; H -0.629 3.913 0.828; H 1.279 2.227 -0.782; C 1.575 -2.020 2.097; O 0.905 -1.242 1.170; H 2.029 -1.398 2.878; H 0.891 -2.725 2.583; H 2.374 -2.597 1.619; C 0.065 -1.162 -3.077; O 0.130 -0.525 -1.846; H 0.493 -2.169 -3.021; H 0.626 -0.596 -3.828; H -0.971 -1.249 -3.420; C -3.103 0.402 1.074; O -1.838 0.155 0.571; H -3.311 -0.235 1.941; H -3.204 1.447 1.389; H -3.869 0.203 0.316"}}, {"species": "Zr(NH2)(OMe)3", "name": "amidotrimethoxozirconium", "formula": "C3H11NO3Zr", "spin": "singlet", "starts_relaxed": {"by the learned potential": 32, "by DFT, until clearly higher": 1}, "in_PBE0-D3(BJ)": {"bonds_to_the_centre": [{"ligand": "NH2", "count": 1, "distances_Å": {"Zr–N": 2.052}, "bond_order": 0.98, "relaxed_force_constant_N_per_m": 287, "ligand's_intrinsic_charge_e": -0.4}, {"ligand": "OMe", "count": 3, "distances_Å": {"Zr–O": 1.924}, "bond_order": 0.97, "relaxed_force_constant_N_per_m": 369, "ligand's_intrinsic_charge_e": -0.39}], "angles_degrees": {"N–Zr–O": [107, 111], "O–Zr–O": [109, 114]}, "centre's_charge_e": {"intrinsic": 1.59, "Bader": 2.61}, "dipole_moment_D": 0.39, "highest_filled_level_eV": -6.77, "orbital_gap_eV": 6.44, "zero_point_energy_kJ_per_mol": 388.7, "entropy_at_298_K_J_per_mol_K": 512, "strongest_harmonic_infrared_bands_[cm⁻¹,km/mol]": [[548, 159], [614, 179], [1210, 1377], [3002, 372], [3067, 195]], "atoms_Å": "Zr 0.000 0.000 0.000; N 0.255 -0.658 -1.927; H 1.061 -1.155 -2.277; H -0.399 -0.540 -2.687; C 2.915 0.469 1.473; O 1.757 0.247 0.742; H 3.109 1.541 1.581; H 3.777 0.017 0.971; H 2.836 0.032 2.474; C -1.840 2.740 0.068; O -1.063 1.602 -0.080; H -1.285 3.529 0.585; H -2.745 2.524 0.646; H -2.145 3.127 -0.911; C -1.625 -2.399 1.577; O -0.944 -1.315 1.048; H -1.723 -3.201 0.838; H -2.631 -2.107 1.898; H -1.096 -2.802 2.448"}}, {"species": "Me2C=CH2", "name": "isobutene", "formula": "C4H8", "smiles": "C=C(C)C", "spin": "singlet"}], "run_times": ["search over shapes, conformers and spins, with the learned potential OrbMol-v2, 3 runs (12 to 31 atoms): 18 to 410 s each on 4 vCPUs (AMD EPYC, Intel Xeon).", "PBE0-D3(BJ) relaxations and vibrations, in the DFT code (31 atoms): 336 s on 16 vCPUs (AMD EPYC).", "single points in four functionals, with PBE0's charges and bond orders, in the DFT code, 2 runs (31 atoms): 180 to 245 s each on 16 vCPUs (AMD EPYC, Intel Xeon).", "PBE0-D3(BJ) relaxations and vibrations, in the DFT code (19 atoms): 277 s on 8 vCPUs (AMD EPYC).", "single points in four functionals, with PBE0's charges and bond orders, in the DFT code (19 atoms): 129 s on 8 vCPUs (AMD EPYC).", "PBE0-D3(BJ) relaxations and vibrations, in the DFT code (12 atoms): 16 s on 4 vCPUs (AMD EPYC).", "single points in four functionals, with PBE0's charges and bond orders, in the DFT code (12 atoms): 53 s on 4 vCPUs (AMD EPYC).", "PBE0 single points without and with spin–orbit coupling, in the DFT code, 3 runs (19 to 31 atoms): 15 to 54 s each on 8 vCPUs (AMD EPYC).", "CCSD(T) in a triple-zeta basis, and MP2 in a quadruple-zeta one, in the DFT code, 2 runs (31 atoms): 52 to 54 s each on one H200.", "CCSD(T) in a triple-zeta basis, and MP2 in a quadruple-zeta one, in the DFT code (19 atoms): 662 s on 16 vCPUs (AMD EPYC).", "PBE0 single points without and with spin–orbit coupling, in the DFT code (12 atoms): 4 s on 4 vCPUs (AMD EPYC).", "CCSD(T) in a triple-zeta basis, and MP2 in a quadruple-zeta one, in the DFT code (12 atoms): 16 s on 8 vCPUs (AMD EPYC).", "search for the saddle point, with the learned potential OrbMol-v2 (31 atoms): 1,403 s on 4 vCPUs (AMD EPYC).", "PBE0-D3(BJ) saddle search and vibrations, in the DFT code (31 atoms): 348 s on 16 vCPUs (AMD EPYC)."]}